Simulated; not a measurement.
{"formula": "Co2SiO4", "space_group": "Pnma", "property": "phonon spectrum", "method": {"name": "harmonic phonons by finite displacements in r²SCAN+U", "program": "The DFT code for the forces and phonopy 4.13 for the interpolation, with our own scripts for the force constants and sums", "known_error": "In our tests of r²SCAN on magnetic insulators, mostly with a U, the highest optical frequency at Γ, without any longitudinal shift, was typically 1% from the measured one and at worst 35% (17 crystals), and the entropy, which lacks the spins' part, up to 22% too low (4)."}, "notes": ["The force constants are from frozen waves at 8 distinct wavevectors, on a superlattice that is at least 9 Å across.", "The LO–TO splitting is from Born charges and ε∞ found by perturbation theory with PBEsol+U, on the crystal as relaxed in PBEsol+U, with a U of 3.32 eV on Co, so the longitudinal modes and the highest frequency are less sure than the rest.", "The optical frequencies at Γ are without the shift of the longitudinal modes.", "On a superlattice under 10 Å across the displacements may be off by 5% or more, since it has few of the long waves on which they rest.", "The sums over the modes are given whether or not the crystal survives to each temperature, and leave out anharmonicity, thermal expansion and the spins' part.", "An instability between the calculated wavevectors could be missed, as could a weak one to a uniform strain.", "The Debye temperature is that of a Debye spectrum with the same mean frequency, and can lie far from the usual one, which rests on the sound waves.", "The dispersion's lines are in the reciprocal axes of the conventional cell, and run from Γ up to the wave that doubles the primitive cell. A point with * is interpolated, which is least sure for the lowest branches, and can make a real mode imaginary. At ζ = 0 the longitudinal modes have their shift for that direction. On a superlattice under 10 Å across, a low mode with * can be off by half or more, as one was in our test of HfVGe.", "Wavevectors q are in the reciprocal axes of the conventional cell.", "The remaining notes are on the crystal's structure and ground state.", "In our tests on oxides, the gap in r²SCAN with a U missed measured ones by 0.5 eV on average, and was about as often too wide as too narrow.", "r²SCAN+U can choose the wrong magnetic order, or give one to a crystal that really has none."], "structure": {"cell": {"a": 10.265, "b": 6.027, "c": 4.799}, "sites": [["Co", "4a", 0, 0, 0], ["Co", "4c", 0.2207, 0.25, 0.4899], ["Si", "4c", 0.4039, 0.25, 0.9274], ["O", "4c", 0.0507, 0.25, 0.716], ["O", "4c", 0.408, 0.25, 0.2652], ["O", "8d", 0.165, 0.5343, 0.2806]], "relaxed_in": "r²SCAN+U (U = 2.3 eV on Co)", "starting_structure": "a measured one from the Crystallography Open Database"}, "values": {"has_imaginary_modes": false, "highest_frequency_cm-1": 1019, "optical_frequencies_at_gamma_cm-1": [69, 110, 122, 131, 131, 135, 136, 152, 162, 172, 172, 175, 177, 191, 192, 196, 196, 203, 205, 208, 230, 231, 250, 256, 269, 272, 275, 276, 280, 287, 295, 298, 301, 315, 315, 321, 324, 324, 330, 337, 341, 347, 358, 361, 375, 379, 400, 404, 421, 442, 452, 462, 466, 467, 470, 496, 502, 508, 541, 551, 551, 555, 563, 577, 592, 818, 824, 826, 826, 843, 845, 856, 866, 871, 887, 894, 918, 940, 947, 951, 952], "highest_longitudinal_frequency_at_gamma_cm-1": 1019, "frequencies_at_zone_boundary_cm-1": {"q = (1/2, 0, 0)": [48, 48, 60, 60, 100, 100, 121, 121, 143, 143, 164, 164, 169, 169, 170, 170, 191, 191, 202, 202, 202, 202, 216, 216, 252, 252, 260, 260, 270, 270, 284, 284, 294, 294, 308, 308, 318, 318, 326, 326, 329, 329, 351, 351, 354, 354, 358, 358, 402, 402, 405, 405, 449, 449, 467, 467, 477, 477, 501, 501, 538, 538, 553, 553, 556, 556, 587, 587, 822, 822, 827, 827, 844, 844, 868, 868, 891, 891, 920, 920, 942, 942, 957, 957], "q = (0, 1/2, 0)": [96, 96, 102, 102, 118, 118, 141, 141, 144, 144, 160, 160, 169, 169, 187, 187, 188, 188, 198, 198, 206, 206, 224, 224, 236, 236, 250, 250, 263, 263, 286, 286, 291, 291, 296, 296, 311, 311, 319, 319, 342, 342, 343, 343, 355, 355, 356, 356, 411, 411, 420, 420, 434, 434, 459, 459, 482, 482, 507, 507, 544, 544, 544, 544, 569, 569, 574, 574, 822, 822, 827, 827, 841, 841, 843, 843, 928, 928, 928, 928, 942, 942, 951, 951], "q = (1/2, 1/2, 0)": [102, 102, 102, 102, 117, 117, 117, 117, 160, 160, 160, 160, 179, 179, 179, 179, 200, 200, 200, 200, 207, 207, 207, 207, 242, 242, 242, 242, 267, 267, 267, 267, 305, 305, 305, 305, 315, 315, 315, 315, 342, 342, 342, 342, 354, 354, 354, 354, 413, 413, 413, 413, 451, 451, 451, 451, 491, 491, 491, 491, 544, 544, 544, 544, 572, 572, 572, 572, 825, 825, 825, 825, 841, 841, 841, 841, 928, 928, 928, 928, 946, 946, 946, 946], "q = (0, 0, 1/2)": [112, 112, 115, 115, 119, 119, 136, 136, 140, 140, 149, 149, 153, 153, 184, 184, 195, 195, 197, 197, 214, 214, 221, 221, 237, 237, 239, 239, 254, 254, 257, 257, 274, 274, 304, 304, 310, 310, 317, 317, 323, 323, 333, 333, 344, 344, 367, 367, 421, 421, 447, 447, 453, 453, 466, 466, 494, 494, 497, 497, 500, 500, 527, 527, 565, 565, 593, 593, 826, 826, 834, 834, 854, 854, 867, 867, 874, 874, 882, 882, 960, 960, 1005, 1005], "q = (1/2, 0, 1/2)": [112, 112, 117, 117, 124, 124, 127, 127, 142, 142, 150, 150, 156, 156, 188, 188, 194, 194, 196, 196, 208, 208, 228, 228, 234, 234, 238, 238, 256, 256, 257, 257, 274, 274, 308, 308, 309, 309, 311, 311, 322, 322, 334, 334, 344, 344, 369, 369, 423, 423, 450, 450, 451, 451, 465, 465, 495, 495, 496, 496, 498, 498, 527, 527, 568, 568, 591, 591, 830, 830, 832, 832, 857, 857, 862, 862, 874, 874, 882, 882, 960, 960, 1005, 1005], "q = (1/2, 1/2, 1/2)": [117, 117, 117, 117, 154, 154, 154, 154, 163, 163, 163, 163, 176, 176, 176, 176, 195, 195, 195, 195, 211, 211, 211, 211, 227, 227, 227, 227, 248, 248, 248, 248, 296, 296, 296, 296, 305, 305, 305, 305, 338, 338, 338, 338, 347, 347, 347, 347, 454, 454, 454, 454, 468, 468, 468, 468, 485, 485, 485, 485, 505, 505, 505, 505, 575, 575, 575, 575, 831, 831, 831, 831, 850, 850, 850, 850, 902, 902, 902, 902, 973, 973, 973, 973], "q = (0, 1/2, 1/2)": [122, 122, 126, 126, 144, 144, 153, 153, 159, 159, 159, 159, 171, 171, 185, 185, 190, 190, 197, 197, 208, 208, 215, 215, 228, 228, 229, 229, 247, 247, 248, 248, 294, 294, 301, 301, 302, 302, 308, 308, 334, 334, 340, 340, 346, 346, 351, 351, 447, 447, 461, 461, 462, 462, 474, 474, 482, 482, 488, 488, 501, 501, 508, 508, 570, 570, 580, 580, 826, 826, 834, 834, 847, 847, 856, 856, 901, 901, 902, 902, 971, 971, 974, 974]}, "dispersion_cm-1": {"(ζ, 0, 0)": {"ζ = 0": [0, 0, 0, 69, 110, 122, 131, 131, 135, 137, 152, 162, 172, 172, 175, 177, 192, 192, 196, 201, 203, 205, 208, 230, 231, 256, 257, 269, 272, 275, 276, 287, 295, 298, 301, 315, 315, 321, 324, 324, 330, 332, 337, 341, 351, 358, 366, 375, 379, 400, 404, 421, 442, 452, 462, 466, 467, 489, 496, 508, 529, 541, 551, 551, 555, 563, 577, 592, 818, 826, 826, 827, 843, 845, 866, 871, 887, 894, 913, 918, 940, 947, 951, 958], "ζ = 1/4*": [26, 30, 52, 64, 90, 119, 128, 137, 137, 142, 149, 162, 169, 169, 173, 180, 188, 193, 201, 201, 204, 204, 204, 226, 241, 254, 259, 266, 270, 274, 278, 291, 292, 296, 303, 315, 316, 322, 323, 324, 329, 332, 342, 348, 351, 357, 363, 364, 391, 400, 404, 416, 445, 451, 466, 466, 467, 486, 497, 506, 533, 541, 551, 553, 554, 560, 581, 591, 819, 824, 827, 827, 843, 845, 867, 870, 888, 893, 916, 919, 941, 945, 954, 958], "ζ = 1/2": [48, 48, 60, 60, 100, 100, 121, 121, 143, 143, 164, 164, 169, 169, 170, 170, 191, 191, 202, 202, 202, 202, 216, 216, 252, 252, 260, 260, 270, 270, 284, 284, 294, 294, 308, 308, 318, 318, 326, 326, 329, 329, 351, 351, 354, 354, 358, 358, 402, 402, 405, 405, 449, 449, 467, 467, 477, 477, 501, 501, 538, 538, 553, 553, 556, 556, 587, 587, 822, 822, 827, 827, 844, 844, 868, 868, 891, 891, 920, 920, 942, 942, 957, 957]}, "(0, ζ, 0)": {"ζ = 0": [0, 0, 0, 69, 110, 122, 131, 131, 135, 137, 152, 162, 172, 172, 175, 177, 191, 192, 196, 196, 203, 208, 210, 230, 231, 250, 256, 269, 275, 276, 279, 280, 287, 295, 298, 301, 315, 315, 324, 324, 330, 337, 341, 347, 349, 358, 361, 379, 383, 400, 404, 421, 442, 453, 462, 466, 470, 496, 502, 508, 523, 541, 551, 551, 555, 563, 577, 592, 818, 824, 826, 826, 843, 845, 856, 871, 887, 894, 918, 940, 946, 947, 951, 952], "ζ = 1/4*": [48, 48, 96, 101, 119, 121, 124, 130, 136, 153, 159, 168, 169, 174, 175, 182, 187, 190, 192, 194, 197, 204, 220, 232, 233, 240, 259, 261, 266, 272, 276, 286, 289, 295, 296, 303, 308, 318, 318, 329, 337, 340, 345, 346, 348, 352, 353, 368, 393, 409, 417, 417, 435, 450, 455, 468, 468, 495, 504, 508, 532, 542, 548, 551, 558, 566, 574, 588, 819, 823, 826, 826, 841, 842, 847, 857, 904, 910, 927, 937, 945, 947, 949, 951], "ζ = 1/2": [96, 96, 102, 102, 118, 118, 141, 141, 144, 144, 160, 160, 169, 169, 187, 187, 188, 188, 198, 198, 206, 206, 224, 224, 236, 236, 250, 250, 263, 263, 286, 286, 291, 291, 296, 296, 311, 311, 319, 319, 342, 342, 343, 343, 355, 355, 356, 356, 411, 411, 420, 420, 434, 434, 459, 459, 482, 482, 507, 507, 544, 544, 544, 544, 569, 569, 574, 574, 822, 822, 827, 827, 841, 841, 843, 843, 928, 928, 928, 928, 942, 942, 951, 951]}, "(0, 0, ζ)": {"ζ = 0": [0, 0, 0, 69, 110, 122, 131, 131, 135, 137, 152, 162, 172, 172, 175, 179, 191, 192, 196, 196, 203, 205, 208, 230, 231, 250, 256, 269, 272, 275, 276, 280, 287, 295, 298, 301, 315, 321, 324, 324, 330, 334, 337, 344, 347, 361, 375, 379, 392, 400, 404, 421, 442, 452, 462, 466, 467, 470, 497, 502, 508, 541, 551, 555, 563, 577, 592, 601, 818, 824, 826, 828, 843, 845, 856, 866, 871, 887, 894, 925, 940, 951, 952, 1019], "ζ = 1/4*": [62, 66, 88, 112, 124, 133, 133, 134, 136, 145, 150, 159, 163, 163, 178, 185, 188, 189, 193, 198, 201, 215, 219, 226, 228, 238, 239, 255, 262, 263, 266, 276, 279, 283, 305, 306, 307, 316, 317, 323, 326, 329, 337, 338, 348, 351, 362, 377, 404, 417, 434, 435, 451, 462, 463, 465, 472, 473, 486, 492, 511, 519, 544, 545, 566, 576, 591, 596, 822, 826, 830, 832, 848, 850, 856, 868, 874, 882, 890, 897, 952, 955, 978, 1016], "ζ = 1/2": [112, 112, 115, 115, 119, 119, 136, 136, 140, 140, 149, 149, 153, 153, 184, 184, 195, 195, 197, 197, 214, 214, 221, 221, 237, 237, 239, 239, 254, 254, 257, 257, 274, 274, 304, 304, 310, 310, 317, 317, 323, 323, 333, 333, 344, 344, 367, 367, 421, 421, 447, 447, 453, 453, 466, 466, 494, 494, 497, 497, 500, 500, 527, 527, 565, 565, 593, 593, 826, 826, 834, 834, 854, 854, 867, 867, 874, 874, 882, 882, 960, 960, 1005, 1005]}}, "density_of_states": {"bin_width_cm-1": 100, "percent_of_modes": [2, 22, 18, 16, 14, 10, 0, 0, 12, 7, 0]}, "mean_frequency_cm-1": 419, "mean_frequency_by_element_cm-1": {"Co": 204, "Si": 576, "O": 486}, "debye_temperature_of_the_mean_frequency_K": 803, "widest_gap_cm-1": 217, "branch_groups": [{"branches": 68, "range_cm-1": [0, 601], "kinetic_energy_percent": {"O": 55, "Co": 35, "Si": 10}}, {"branches": 16, "range_cm-1": [818, 1019], "kinetic_energy_percent": {"O": 68, "Si": 32}}], "zero_point_energy_meV_per_atom": 77.8, "vibrational_free_energy_meV_per_atom": {"50 K": 78, "100 K": 77, "200 K": 69, "298 K": 55, "600 K": -22, "1000 K": -178}, "vibrational_entropy_J_per_K_mol_atoms": {"50 K": 0.7, "100 K": 3.5, "200 K": 10.6, "298 K": 17.0, "600 K": 31.2, "1000 K": 43.1}, "isochoric_heat_capacity_J_per_K_mol_atoms": {"50 K": 1.9, "100 K": 6.8, "200 K": 13.9, "298 K": 17.8, "600 K": 22.4, "1000 K": 24.0}, "isochoric_specific_heat_at_298_K_J_per_g_K": 0.592, "mean_on_site_force_constant_N_per_m": {"Co": 173, "Si": 704, "O": 278}, "rms_displacement_along_one_axis_at_298_K_Å": {"Co": 0.072, "Si": 0.063, "O": 0.077}, "rms_displacement_along_one_axis_at_0_K_Å": {"Co": 0.041, "Si": 0.041, "O": 0.054}, "rms_displacement_by_axis_at_298_K_Å": {"Co": {"a": 0.077, "b": 0.071, "c": 0.069}, "Si": {"a": 0.067, "b": 0.066, "c": 0.056}, "O": {"a": 0.081, "b": 0.078, "c": 0.071}}}, "measured": ["The measured heat capacity is 19.06 J/(K·mol of atoms), at 298 K (assessed by Robie and Hemingway, U.S. Geological Survey Bulletin 2131, 1995).", "The measured standard entropy is 20.37 J/(K·mol of atoms), at 298 K (assessed by Robie and Hemingway, U.S. Geological Survey Bulletin 2131, 1995).", "A measured heat capacity is at constant pressure, and so tends to lie above one at constant volume. It also includes any share of the spins and of the conduction electrons.", "A measured entropy includes any share of the spins and of the conduction electrons, and what expansion adds, which a value at a fixed volume leaves out.", "Measured: Debye temperature 548 K (single crystal, from elastic constants, mean sound speed from measured single-crystal elastic constants).", "Measured: Debye temperature 551 K (300 K, from elastic constants, derived from measured elastic moduli at T).", "Measured: heat capacity 134 J/(mol K), or 19.14 J/(K·mol of atoms) (olivine, 298 K).", "Measured: heat capacity 133.4 J/(mol K), or 19.06 J/(K·mol of atoms) (olivine, single crystal, 298.15 K, adiabatic calorimetry).", "Measured: heat capacity 32.014 cal/(mol K) (298 K).", "Measured on Co2SiO4 (Fd-3m): highest zone-centre phonon 838 cm⁻¹ (Raman).", "Measured: standard entropy 142.6 J/(mol K) (olivine, 298 K).", "Measured: standard entropy 142.6 J/(mol K) (olivine, single crystal, 298.15 K, integration of adiabatic calorimetry heat capacity)."], "ground_state": {"method": "r²SCAN+U", "program": "dft", "energy_above_hull_meV_per_atom": 0, "magnetic_order": "antiferromagnetic"}, "notes_on_the_results": {"notes": ["The zone's boundary is listed only where a wave doubles the cell. The softest mode there has 56% of its kinetic energy on Co, 30% on O and 14% on Si, and moves the atoms mostly along b.", "The forces are those of its calculated antiferromagnetic order at 0 K."]}, "run_times": {"this_property": ["r²SCAN+U single point, 115 runs (spin-polarised): from 33 s (28 atoms, 64 k-points) to 3.4 min (56 atoms, 32 k-points) on 16 vCPUs, summing to 3.9 h.", "PBEsol+U single point, 2 runs (28 atoms, 36 k-points, spin-polarised): 39 to 50 s each on 4 vCPUs (AMD EPYC).", "PBEsol+U single point (28 atoms, 140 k-points, spin-polarised): 23 s on 16 vCPUs (AMD EPYC).", "PBEsol+U search for the lowest filling of the orbitals (28 atoms, 8 k-points, spin-polarised, light settings): 3.6 min on 4 vCPUs (AMD EPYC).", "PBEsol+U relaxation (28 atoms, 36 k-points, spin-polarised, 5 steps): 17 s on 16 vCPUs (AMD EPYC).", "PBEsol+U single point with band energies, 2 runs (28 atoms, 140 k-points, spin-polarised): 25 s (bands at 31 k-points) and 42 s (bands at 95 k-points) on 16 vCPUs (AMD EPYC).", "PBEsol+U DFPT permittivity and Born charges with their ground state (28 atoms, 48 k-points, 192-point k-mesh for the field's response in a reduced basis, spin-polarised): 6.4 min on 16 vCPUs (AMD EPYC).", "phonopy, phonon spectrum and thermal properties from given force constants (28 atoms): 5 s on 4 vCPUs (AMD EPYC).", "phonopy, phonon density of states from given force constants (28 atoms): 3 s on 4 vCPUs (AMD EPYC).", "phonopy, phonon dispersion from given force constants (28 atoms): 1 s on 4 vCPUs (AMD EPYC).", "Together these used 65 vCPU-hours."]}}